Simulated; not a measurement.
{"formula": "Ba3V2O8", "space_group": "R-3m", "property": "point defect", "of": {"defect": "Mo on V's site"}, "method": {"name": "DD-RSH-CAM supercell at one k-point, with the atoms held where r²SCAN left them after a search in PBEsol, and corrected for its size", "program": "VASP 6.6.1, with our DFT code for the band gap and the permittivities, and pydefect 0.10.1 for the correction", "known_error": "Seventeen donors' levels were 0.19 eV from measured ones on average, but the six deeper than 0.1 eV were 0.4 off and the worst 1.7."}, "notes": ["Charges from +1 to −1 were calculated, in a supercell of 52 atoms whose images lie 9.8 Å apart. There, at one mean-value k-point, away from Γ, VASP relaxed nine defect structures with PBEsol, and then, with r²SCAN, the best at each charge that the defect held. A relaxation stops, often at its first step in the second functional, once it is predicted to gain under 4 meV more in the first or 8 meV in the second, and that gain is counted. One that runs out of steps may have up to 50 meV left. The size correction (after Kumagai and Oba) uses a static permittivity of 10 to 24 by axis.", "Where Mo has a partly filled d or f shell, its levels are less sure, since its structures and spins are r²SCAN's, and a hybrid too can misplace such a shell.", "Only the nearest neighbours are listed, so longer bonds may be left out.", "The remaining notes are on the crystal's structure and ground state.", "In our tests on thirteen oxides of pentavalent V, the gap in r²SCAN was from 13% narrower than the measured one to 30% wider, and more often wider."], "values": {"host_band_gap_eV": 7.22, "stable_charges": [1, 0], "transition_levels": [{"charges": "+1/0", "above_valence_band_eV": 5.2, "below_conduction_band_eV": 2.02}]}, "structure": {"cell": {"a": 5.79, "c": 21.344}, "sites": [["Ba", "3a", 0, 0, 0], ["Ba", "6c", 0, 0, 0.2051], ["V", "6c", 0, 0, 0.4072], ["O", "6c", 0, 0, 0.3276], ["O", "18h", 0.161, 0.839, 0.5657]], "relaxed_in": "r²SCAN", "starting_structure": "a measured one from the Crystallography Open Database"}, "ground_state": {"method": "r²SCAN", "program": "our DFT code", "energy_above_hull_meV_per_atom": 0, "magnetic_order": "none"}, "notes_on_the_results": {"notes": ["VASP then ran DD-RSH-CAM on two of the defect's structures and on the perfect cell, with the atoms held. Those are the states that were stable in r²SCAN or might become so, and the hybrid hasn't tested any other charge. The valence-band top is the perfect cell's highest level, moved by r²SCAN's step from its k-point to the true top, and the gap of 7.2 eV is DD-RSH-CAM's by our DFT code. DD-RSH-CAM's share of exact exchange falls from 100% at short range to 27% at long range, which is the inverse of the crystal's electronic permittivity, and is half way between at 0.3 Å. Where a band edge is made of d levels whose shell isn't full, DD-RSH-CAM's gap can be far too wide: by 1 to 3 eV in the monoxides from MnO to NiO (Liu et al., 2020, J. Phys.: Condens. Matter 32, 015502). In our tests it is 0.7 eV too wide in TiO₂, whose shell is empty, and in LiCoO₂, whose cobalt has no moment, it is 6.5 eV where HSE06 gives 4.2.", "As the Fermi level rises through the gap, the defect's charge goes from +1 to 0. (+1/0) lies 5.20 eV above the valence-band top and 2.02 eV below the conduction-band bottom. No negative state was found to be stable in the gap.", "Counting from the valence-band top, the study from r²SCAN's energies, in HSE06's gap of 5.4 eV, has (+1/0) at 4.44 eV. That puts (+1/0) 0.94 eV below HSE06's conduction-band bottom.", "At a charge of +1, it has 4 O at 1.76 Å, where V had 4 O at 1.71 Å. At a charge of 0, with one unpaired electron and 81% of the atoms' spin on one Mo, it has 4 O at 1.81 to 1.84 Å, where V had 4 O at 1.71 Å."]}, "run_times": {"this_property": ["Our DFT code, r²SCAN DFPT permittivity and Born charges with their ground state (13 atoms, 4×4×4 k-mesh, 4×4×4 k-mesh for the density and further k-points of its own for the field's response): 6 s on 16 vCPUs (AMD EPYC).", "Our DFT code, RPA@r²SCAN dielectric matrix at one q-point with its ground state (13 atoms, 4 k-points, 862 empty bands, 150 eV screening cutoff): 9 s on 16 vCPUs (AMD EPYC).", "Our DFT code, DD-RSH-CAM single point (13 atoms, 25 k-points): 22 s on 16 vCPUs (AMD EPYC).", "Our DFT code, DD-RSH-CAM's screened stand-in single point with band energies (13 atoms, 25 k-points, bands at 3 k-points): 34 s on 16 vCPUs (AMD EPYC).", "Our DFT code, r²SCAN single point (13 atoms, 4×4×4 k-mesh): 16 s on 4 vCPUs (Intel Xeon Platinum 8488C).", "Our DFT code, HSE06 single point with band energies (13 atoms, 25 k-points, bands at 3 k-points): 24 s on 16 vCPUs (AMD EPYC).", "Our DFT code, r²SCAN single point with band energies (13 atoms, 108 k-points, bands at 4 k-points): 6 s on 4 vCPUs (AMD EPYC).", "Our DFT code, r²SCAN DFPT Γ-point phonons, permittivity and Born charges with their ground state (13 atoms, 4×4×4 k-mesh, 4×4×4 k-mesh for the density and further k-points of its own for the field's response): 41 s on 4 vCPUs (AMD EPYC 9R45).", "pydefect, finite-size charge corrections, 10 runs: 2 to 3 s each on 4 vCPUs, summing to 21 s.", "Its runs, timed or not, include those on the perfect crystal, and the semilocal search for the defect's structures."]}}